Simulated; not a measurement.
{"formula": "Na3AcBi2S6", "space_group": "C2/m", "property": "orbital make-up of the electronic states", "method": {"name": "r²SCAN+rVV10, with Löwdin's projections of the states", "program": "our DFT code", "known_error": "In our tests on 61 crystals, our DFT code and VASP agreed within 0.05 eV on a centre and 1 point on a share nine times in ten, but another choice of orbitals often changes a share by 10 to 60% of itself, and typically moves a centre by 0.1 eV, or by 0.3 for an early metal's d and 0.7 for a metal's p."}, "notes": ["Our DFT code projects the states on free atoms' orbitals, made orthogonal by Löwdin's method, and our own script averages over energy, so counts and shares are approximate.", "A shell's centre is the mean energy of the middle 80% of its filled states, over all its element's atoms, and its marks are the means around their 10% and 90% points. Its count includes its share of the bonds, so a formally empty shell has one too.", "Energies are from the valence-band top, and states are counted down to −12 eV, or −17 for Bi 6s, Bi 6p, Ac 6d and S 3p. A shell may have gaps between its marks, so its centre is a mean and needn't be a level. Weight in a distant band can pull a mark far out, and the centre too.", "The shares of the highest filled and the lowest empty state are means over any states that are degenerate with them. Those within 0.3 eV can differ, since a flatter band nearby can outweigh that state.", "The rest of the states lies in shells that aren't named, such as most elements' outer s, or in no orbital, as between the atoms. Most metals' empty p shells aren't projected on, so their neighbours' counts and shares take in part of that weight.", "The d shell of Ac is wide enough to take in part of the neighbours' states, so its weight in the filled states can be too high.", "The f shell of Ac is empty in the free atom, so its count is mixed in from other states, and its weight in the filled states depends much on the projection.", "r²SCAN puts the empty f levels of Ac too low, so their share of the lowest empty states can be too high.", "These states are calculated without spin–orbit coupling, which would split Bi 6p.", "The remaining notes are on the crystal's structure and ground state.", "Without spin–orbit coupling, the gap in r²SCAN+rVV10 of a compound of Pb, Bi or Po can be far wider than the real one, as it is in PbTe and Bi₂Te₃.", "With spin–orbit coupling a gap in r²SCAN+rVV10 is usually too narrow, so it needn't be nearer the real one than the gap without."], "values": {"filled_shells": {"Bi 6s": {"electrons_per_atom": 2.0, "centre_eV": -9.39, "lower_mark_eV": -12.7, "upper_mark_eV": -1.8}, "Bi 6p": {"electrons_per_atom": 2.1, "centre_eV": null, "lower_mark_eV": null, "upper_mark_eV": -2.1}, "Ac 6d": {"electrons_per_atom": 1.8, "centre_eV": null, "lower_mark_eV": null, "upper_mark_eV": -0.7}, "Ac 5f": {"electrons_per_atom": 0.5, "centre_eV": -3.01, "lower_mark_eV": -11.0, "upper_mark_eV": -0.5}, "S 3p": {"electrons_per_atom": 4.8, "centre_eV": -1.65, "lower_mark_eV": -3.5, "upper_mark_eV": -0.5}}, "shares_within_0.3_eV_of_the_valence_band_top_percent": {"S 3p": 79, "Bi 6s": 13, "Ac 6d": 3, "Ac 5f": 2, "the rest": 2}, "shares_within_0.3_eV_of_the_conduction_band_bottom_percent": {"Bi 6p": 55, "S 3p": 19, "Ac 5f": 3, "Ac 6d": 1, "the rest": 22}, "shares_of_the_highest_filled_state_percent": {"S 3p": 82, "Bi 6s": 14, "Ac 5f": 3, "the rest": 2}, "shares_of_the_lowest_empty_state_percent": {"Bi 6p": 53, "S 3p": 19, "Ac 5f": 3, "the rest": 24}}, "structure": {"cell": {"a": 7.15, "b": 12.396, "c": 7.082, "beta": 109.65}, "sites": [["Na", "2a", 0, 0, 0], ["Na", "4g", 0, 0.3309, 0], ["Bi", "4h", 0, 0.1669, 0.5], ["Ac", "2d", 0, 0.5, 0.5], ["S", "4i", 0.2352, 0, 0.7451], ["S", "8j", 0.2465, 0.1736, 0.2585]], "relaxed_in": "r²SCAN+rVV10", "starting_structure": "a calculated one from the Alexandria database"}, "ground_state": {"method": "r²SCAN+rVV10", "program": "our DFT code", "energy_above_hull_meV_per_atom": 0, "magnetic_order": "none"}, "notes_on_the_results": {"notes": ["Part of Bi 6p lies far down, among the s bands, which pull its lower mark down to −11.3 eV, and can pull its centre too, which comes out at −3.87 eV, so neither is given as a value.", "Part of Ac 6d lies far down, among the s bands, which pull its lower mark down to −11.9 eV, and can pull its centre too, which comes out at −3.98 eV, so neither is given as a value."]}, "run_times": {"this_property": ["Our DFT code, r²SCAN+rVV10 single point with density of states (12 atoms, 100 k-points, 900-point k-mesh for the density of states): 25 s on 16 vCPUs (AMD EPYC)."]}}